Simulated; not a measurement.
{"material": "amorphous Al₆₄La₁₈Y₁₈ oxide", "nominal_atomic_percent": {"Al": 25.6, "La": 7.2, "O": 60.0, "Y": 7.2}, "how_its_cells_were_made": "The learned potential PET-MAD-S 1.6 cooled 6 melts of about 100 atoms (starting temperature 3300 to 4100 K) at 73 to 91 K/ps, with its pressure corrected to DFT's, to 45% of their starting temperature, and then to 300 K in a few ps. VASP, in r²SCAN+rVV10 without spin, then relaxed each glass's atoms and volume at 0 K. Springs kept the hot anions from pairing. So fast a quench leaves more disorder than a real glass has, and the composition may really crystallise or unmix.", "cell": "Number 6 of 6. One cell's values scatter about the glass's.", "atoms_in_the_cell": {"Al": 26, "La": 7, "O": 60, "Y": 7}, "structure": {"method": "A learned potential's quench, last relaxed in r²SCAN+rVV10 by our DFT code.", "cubic_cell_side_angstrom": 10.846, "positions_angstrom": {"Al": [[10.44, 0.3, 1.56], [6.39, 7.87, 6.22], [2.57, 0.97, 2.97], [7.37, 4.49, 8.28], [1.99, 7.24, 8.41], [7.85, 4.39, 0.5], [4.4, 4.99, 7.07], [10.75, 9.05, 9.92], [0.6, 1.84, 4.77], [10.12, 2.4, 7.2], [4.55, 3.3, 9.2], [10.06, 6.58, 1.62], [10.71, 6.55, 4.31], [5.62, 5.15, 1.96], [3.67, 7.57, 6.19], [7.16, 1.91, 6.18], [0.56, 1.92, 9.92], [7.75, 10.27, 2.42], [5.8, 1.9, 3.17], [9.12, 0.13, 8.04], [7.47, 7.33, 3.36], [8.25, 8.34, 0.35], [3.63, 3.04, 1.22], [6.78, 9.39, 8.85], [4.84, 10.42, 7.03], [2.06, 4.86, 0.04]], "La": [[8.18, 4.41, 4.6], [2.01, 8.08, 1.08], [4.53, 9.35, 3.34], [3.25, 5.25, 3.74], [7.46, 1.47, 0.01], [10.68, 3.53, 2.12], [4.98, 6.81, 10.25]], "O": [[3.25, 1.35, 1.34], [10.23, 1.65, 0.44], [10.08, 2.89, 4.28], [4.47, 4.28, 5.44], [3.63, 3.39, 7.72], [3.29, 0.33, 6.88], [6.85, 8.98, 3.2], [7.9, 3.17, 1.72], [5.18, 1.84, 9.98], [6.56, 5.81, 3.24], [0.84, 2.59, 6.41], [0.37, 6.58, 8.06], [7.92, 3.62, 9.75], [9.76, 7.73, 10.5], [5.78, 0.99, 6.64], [2.24, 4.0, 1.74], [8.77, 1.24, 6.67], [2.35, 10.0, 3.06], [4.06, 9.09, 0.71], [7.63, 7.26, 5.13], [6.89, 8.21, 10.13], [2.26, 2.3, 4.2], [8.21, 10.06, 0.72], [2.85, 6.02, 7.06], [7.72, 0.01, 9.0], [5.03, 3.42, 2.31], [10.65, 8.07, 5.3], [10.36, 1.31, 8.58], [10.11, 9.53, 8.29], [5.2, 6.69, 6.79], [2.6, 8.5, 7.23], [6.42, 5.34, 0.46], [9.39, 10.58, 2.92], [10.02, 3.97, 7.84], [0.54, 0.2, 5.56], [7.35, 3.54, 6.81], [0.27, 7.64, 2.74], [1.9, 0.83, 9.52], [9.84, 5.68, 5.72], [6.53, 0.68, 2.14], [7.41, 8.71, 7.36], [0.81, 5.98, 0.78], [4.21, 6.2, 1.65], [1.56, 8.66, 9.52], [1.24, 5.46, 4.52], [8.24, 6.0, 8.32], [2.69, 6.31, 9.83], [8.44, 7.48, 1.87], [5.56, 4.72, 8.58], [3.69, 3.97, 10.58], [0.71, 1.08, 2.75], [0.29, 9.87, 0.61], [4.38, 0.97, 3.79], [5.09, 9.82, 8.69], [0.88, 3.67, 10.14], [3.52, 7.48, 4.44], [6.85, 2.31, 4.49], [5.07, 9.06, 5.89], [9.7, 5.6, 3.13], [9.32, 5.22, 0.66]], "Y": [[10.08, 5.34, 9.49], [0.3, 9.62, 3.95], [3.8, 2.17, 5.83], [0.86, 4.84, 6.59], [1.45, 10.44, 7.53], [9.33, 7.44, 6.96], [3.78, 0.1, 10.33]]}}, "density": {"method": "The volume that VASP's r²SCAN+rVV10 gave after the learned potential's quench.", "known_error": "It was 4% from the measured density (root mean square) in 45 oxide glasses and dense films.", "g_per_cm3": 4.24}, "thermal_conductivity": {"method": "Calculated by the harmonic theory of Allen and Feldman, in r²SCAN+rVV10 without spin, by our plane-wave PAW DFT code. That relaxed the cell's atoms again at its volume, to 0.003 eV/Å, and found its force constants by perturbation theory, at 500 eV and Γ. They were interpolated to 4×4×4 wavevectors, with the long-ranged forces of the Born charges. A mode's diffusivity sums its couplings to the others by the heat flux, and we gave that sum's delta function a Gaussian's standard deviation of 1.3 meV, which is four spacings of the lower half of the modes. The modes have Bose–Einstein statistics, and the structure is frozen at every temperature. Anharmonicity, the long free paths of sound waves, any electrons' heat and a film's interfaces are left out.", "known_error": "It usually reads low, and it failed its check on films. For about 55 bulk oxide glasses at room temperature, it gave a median 0.8 of the measured value, and 0.65 to 1.1 for eight in ten. About a quarter of those were measured as diffusivities, which we multiplied by our own heat capacities. For 19 oxide and nitride films the median was 0.8 too, but that range was 0.5 to 1.6, and it predicted the changes between one laboratory's films no better than assuming none. In–Zn and In–Ga–Zn oxides read 0.45 to 0.75, and no oxide of Hf or Zr could be checked. Other temperatures are nearly unchecked, and the cold values can be much lower still, as Si₃N₄'s was at 100 K.", "at_300_k_w_per_m_k": 0.947, "along_x_y_and_z_at_300_k_w_per_m_k": [0.92, 0.958, 0.964], "by_temperature_w_per_m_k": {"100 K": 0.429, "150 K": 0.623, "200 K": 0.767, "250 K": 0.871, "300 K": 0.947, "400 K": 1.04, "500 K": 1.1, "600 K": 1.13}}, "dielectric_response": {"method": "Perturbation theory in r²SCAN+rVV10 by our DFT code, on a shifted 2×2×2 mesh, with the ions' part from the harmonic modes at Γ. One soft mode can dominate that part in a cell.", "known_error": "These weren't themselves checked against measurements. In 356 oxide cells both constants were a median 2% above those of a method in VASP, whose static constant erred by about 25% against measured oxides. That one was 1.6 to 1.8 times too high for five of nine films with much La or Zr, and only 0.4 to 0.6 of the four highest measured constants, those of Nb₂O₅, SrTa₂O₆, LaLuO₃ and a bismuth borate.", "electronic_dielectric_constant": 3.28, "static_dielectric_constant": 13.7, "mean_born_charges_e": {"Al": 2.71, "La": 3.97, "O": -2.07, "Y": 3.66}}, "run_times": ["r²SCAN+rVV10 relaxation, perturbation theory with a field and Allen–Feldman sums in our DFT code (100 atoms): 408 s on 16 vCPUs (AMD EPYC)."]}